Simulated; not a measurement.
{"formula": "TiN", "space_group": "Fm-3m", "property": "sound speeds, the Debye temperature, and rough estimates of the thermal conductivity", "method": {"name": "Christoffel's equation for sound, starting from the crystal as relaxed in OFR2", "program": "VASP 6.6.1", "run_in": "OFR2", "by_quantity": ["Debye temperature, longitudinal speed of sound, transverse speed of sound: OFR2, from the elastic constants"], "in_general": "The elastic constants, from strained cells in the ground state's own method, give the speeds and the Debye temperature. Cahill's model gives the conductivity of a glass, and Slack's formula a rough one for the crystal, with no scattering calculated and the anharmonicity guessed from Poisson's ratio. In our test on 51 measured crystals, with r²SCAN's elastic constants, Slack's was typically off by a factor of 2.6, either way. The ground state's own program gives the stresses. Our own scripts fit the elastic constants to them, and apply the published formulas."}, "values": {"longitudinal_sound_speed_of_a_polycrystal_in_km/s": 10.17, "shear_sound_speed_of_a_polycrystal_in_km/s": 6.05, "Debye_mean_of_the_sound_speeds_in_km/s": 6.67, "highest_sound_speed_in_any_direction_in_km/s": 10.73, "lowest_sound_speed_in_any_direction_in_km/s": 5.62, "acoustic_impedance_of_a_polycrystal_in_MRayl": 55.7, "Debye_temperature_from_the_elastic_constants_in_K": 942, "least_lattice_thermal_conductivity_at_300_K_by_Cahill's_model_in_W/(m_K)": 1.72, "lattice_thermal_conductivity_at_300_K_by_Slack's_formula_in_W/(m_K)": null}, "structure": {"cell": {"a": 4.218}, "sites": [["Ti", "4a", 0, 0, 0], ["N", "4b", 0.5, 0.5, 0.5]], "relaxed_in": "OFR2", "starting_structure": "a measured one from the Crystallography Open Database"}, "notes_on_the_results": {"notes": ["Sound, from the elastic constants by VASP's OFR2: in a polycrystal 10.17 km/s lengthwise and 6.05 in shear, from a bulk modulus of 300 GPa, a shear modulus of 200 GPa and a density of 5.48 g/cm³. Its acoustic impedance is 55.7 MRayl.", "The three waves' speeds in km/s are 10.73, 5.62 and 5.62 along a. Over all directions they range from 5.62 to 10.73.", "Debye temperature: 942 K, from a mean speed of 6.67 km/s, which is over the single crystal's directions and weights the slowest waves most.", "Cahill's model gives 1.72 W/(m K) at 300 K for the conductivity that its lattice would have as a glass, which is roughly the least that it could have.", "In OFR2 it is a metal, whose electrons carry and scatter heat, so Slack's estimate is left out."]}, "run_times": {"this_calculation": ["The learned potential PET-OMat, finite-difference Hessian to precondition DFT's relaxation, 2 runs (2 atoms): 1 s each on 4 vCPUs (Intel Xeon).", "VASP, OFR2 relaxation in a fixed cell for the elastic constants, 2 runs (2 atoms, 27×27×27 k-mesh, 1 step): 94 s to 2.8 min each on 16 vCPUs (AMD EPYC).", "Together these used 69 vCPU-minutes."]}}